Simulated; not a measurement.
{"formula": "YSnF7", "space_group": "P2_1", "property": "electric field gradients and quadrupole couplings", "method": {"name": "r²SCAN", "program": "dft", "known_error": "In our tests on 74 crystals, 83 quadrupole couplings of various elements lay typically 10% from the measured ones, and within 25% four times in five, though small ones can be far off."}, "notes": ["The gradients are for atoms at rest. Vzz is the tensor's principal value of largest size. A site's number counts its element's sites in the structure's order.", "Spin–orbit coupling is left out, which can move the gradients at and beside Sn. In our tests it moved some heavy elements' by next to nothing, and Bi's in Bi₂Se₃ by over half.", "The remaining notes are on the crystal's structure and ground state.", "A real form can lie above another if it is made at high pressure or temperature. DFT can also misrank two forms, as r²SCAN puts rutile above anatase, and hcp Co above bcc.", "The gap of a halide in r²SCAN is typically 25 to 35% too narrow, by our tests."], "caution": "The crystal's structure or ground state is in some doubt; see the notes after the results.", "structure": {"cell": {"a": 5.962, "b": 5.681, "c": 8.134, "beta": 102.74}, "sites": [["Y", "2a", 0.1563, 0, 0.1884], ["Sn", "2a", 0.3123, -0.0084, 0.7258], ["F", "2a", 0.0553, 0.2149, 0.706], ["F", "2a", 0.0384, 0.2972, 0.0192], ["F", "2a", 0.1074, 0.7143, 0.708], ["F", "2a", 0.2666, 0.9982, 0.4797], ["F", "2a", 0.3691, 0.991, 0.973], ["F", "2a", 0.4546, 0.7439, 0.2591], ["F", "2a", 0.4339, 0.2673, 0.2674]], "relaxed_in": "r²SCAN", "starting_structure": "a measured one from the Crystallography Open Database"}, "values": {"sites": {"Y": {"Vzz_1e21_V_per_m2": 4.9, "asymmetry": 0.63}, "Sn": {"Vzz_1e21_V_per_m2": -2.47, "asymmetry": 0.78}, "F1": {"Vzz_1e21_V_per_m2": 13.3, "asymmetry": 0.13, "Vzz_axis": "towards a neighbouring Sn"}, "F2": {"Vzz_1e21_V_per_m2": 5.52, "asymmetry": 0.54, "Vzz_axis": "towards a neighbouring Y"}, "F3": {"Vzz_1e21_V_per_m2": 12.7, "asymmetry": 0.07, "Vzz_axis": "towards a neighbouring Sn"}, "F4": {"Vzz_1e21_V_per_m2": 14.0, "asymmetry": 0.01, "Vzz_axis": "towards a neighbouring Sn"}, "F5": {"Vzz_1e21_V_per_m2": 13.1, "asymmetry": 0.14, "Vzz_axis": "towards a neighbouring Sn"}, "F6": {"Vzz_1e21_V_per_m2": 13.0, "asymmetry": 0.12, "Vzz_axis": "towards a neighbouring Sn"}, "F7": {"Vzz_1e21_V_per_m2": 12.7, "asymmetry": 0.09, "Vzz_axis": "towards a neighbouring Sn"}}}, "ground_state": {"method": "r²SCAN", "program": "dft", "energy_above_hull_meV_per_atom": 8, "magnetic_order": "none"}, "notes_on_the_results": {"notes": ["By Löwdin's projections, F1's p orbital along the axis of Vzz holds 1.76 electrons, and the two across it 1.94 each on average; F4's p orbital along the axis of Vzz holds 1.75 electrons, and the two across it 1.94 each on average; F5's p orbital along the axis of Vzz holds 1.76 electrons, and the two across it 1.94 each on average. These counts move charge from anions to cations, so they compare only between sites with like neighbours, and to about 0.03 electron. In our tests an imbalance of under 0.2 electron followed the gradient poorly.", "The remaining notes are on the crystal's structure and ground state.", "The crystal lies 8 meV per atom above another structure of this formula, one from the Materials Project in space group P2_1/c."]}, "run_times": {"this_property": ["r²SCAN single point with electric field gradients (18 atoms, 160 k-points): 11 s on 16 vCPUs (AMD EPYC).", "r²SCAN single point (18 atoms, 160 k-points): 17 s on 16 vCPUs (AMD EPYC).", "Together these used 7.5 vCPU-minutes."]}}